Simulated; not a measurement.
{"formula": "FeCo4Al5", "space_group": "P4/mmm", "property": "phonon-limited electrical resistivity", "method": {"name": "An attempt at harmonic phonons and their coupling to the electrons by linear response in r²SCAN, without spin–orbit coupling, and then at the Boltzmann equation, whose result our own script scales to the converged plasma energy", "program": "dft", "known_error": "In our tests it gave 0.35 to 1.6 times the measured resistivities of 37 compounds, and typically 0.85 times."}, "notes": ["The DFT code relaxed the crystal again in r²SCAN, where its volume is 2.7% smaller, its cell's proportions change by 6% and its atoms move by up to 0.17 Å. Linear response gave its harmonic phonons and their coupling to the electrons, on a mesh that stands for a supercell 11 Å wide. The electrons' smearing of 0.4 eV, with which the phonons were calculated, can hide a weak charge-density wave. For the sums over the Fermi surface, the phonons and their coupling were interpolated onto a much denser mesh.", "The remaining notes are on the crystal's structure and ground state.", "r²SCAN puts the magnetic metals Cr, Fe and Co too low in energy beside many of their compounds, so one that has been made can seem unstable, most of all where that element is among its competing phases.", "r²SCAN can give a metal moments that are too large, or that the real one lacks, and can choose the wrong order."], "caution": "Some of these results are doubtful; see the notes after them.", "values": {"resistivity_300K_microohm_cm": null}, "structure": {"cell": {"a": 2.799, "c": 14.821}, "sites": [["Fe", "1a", 0, 0, 0], ["Co", "2g", 0, 0, 0.2074], ["Co", "2g", 0, 0, 0.4026], ["Al", "1d", 0.5, 0.5, 0.5], ["Al", "2h", 0.5, 0.5, 0.1091], ["Al", "2h", 0.5, 0.5, 0.3045]], "relaxed_in": "r²SCAN", "starting_structure": "a calculated one from the Open Quantum Materials Database"}, "ground_state": {"method": "r²SCAN", "program": "dft", "energy_above_hull_meV_per_atom": 7, "magnetic_order": "antiferromagnetic"}, "notes_on_the_results": {"notes": ["No value is given. The ground state has moments, which a run in PBEsol didn't keep, and this calculation is of the crystal without them.", "The run's numbers follow all the same. They may be far off.", "By the Boltzmann equation, phonons give a perfect crystal 6.41 μΩ cm at 300 K, as the inverse of its mean conductivity. It is 6.51 in the plane of a and b, and 6.20 along c.", "Carriers, in r²SCAN: a plasma energy of 3.50 eV, 0.31 states per eV per atom at the Fermi level, and a root mean square speed of 0.42 × 10⁶ m/s. The plasma energy is a root mean square over directions. It is 3.65 in the plane of a and b, and 3.18 along c.", "Scattering: λ = 0.11, and λ_tr = 0.09 with each collision counted by how much it turns the current. Half of λ_tr comes from phonons under 29.2 meV. The lifetime, by Drude's formula, is 62.3 fs.", "In μΩ cm, the resistivity is 1207 λ_tr over the square of the plasma energy in eV, times 0.88 for how fully 300 K excites the phonons, and times 0.81 for the rest: the current favours the states that scatter least, and the bands change within kT of the Fermi level. With only the temperature and the phonons' excitation changed, as in Ziman's formula, it rises by 0.416% per K at 300 K, and falls to 0.48 μΩ cm at 77 K, where that formula errs high. Half of the resistivity at 77 K comes from phonons under 25.2 meV.", "The mean free path, weighted by the current, is 45.1 nm. A square wire 8 nm wide along a, the best of three directions at right angles, would have 31.0 μΩ cm, if its walls scatter every electron diffusely. Wires in other directions may differ: in our two tests on cubic metals, they gave up to 7% more in NiAl, and about twice as much in ReO₃.", "By Drude's formula, the resistivity is scaled from the plasma energy on the Fermi surface's mesh to the converged one. The mean free path isn't scaled, and its change with the mesh isn't given. With an eighth of the points on the mesh for the Fermi surface, the resistivity comes out within 1%, and the wire's differs by under 1%. The full mesh's density of states is within 3% of the converged one. The phonons' own mesh wasn't refined. At q = (0, 0, 0.5), q = (0.5, 0, 0.5) and q = (0.5, 0.5, 0.5) in the reciprocal axes of the cell that is given, where a distortion would double the primitive cell, the phonons are merely interpolated, so an instability there could be missed."]}, "run_times": {"this_property": ["r²SCAN single point, 2 runs (10 atoms): 7 s (72 k-points) and 26 s (784 k-points) on 4 vCPUs (Intel Xeon).", "r²SCAN relaxation (10 atoms, 507 k-points, 6 steps): 7 s on 16 vCPUs (AMD EPYC).", "r²SCAN DFPT electron–phonon coupling with its ground state, Boltzmann resistivity and Eliashberg equations (10 atoms, 432 k-points, 16-point q-mesh, 8,192-point fine k- and q-mesh): 11 min on 60 vCPUs (AMD EPYC).", "Together these used 11 vCPU-hours."]}}